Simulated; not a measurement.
{"formula": "MgZr5Zn6", "space_group": "Immm", "property": "orbital make-up of the electronic states", "method": {"name": "r²SCAN, with Löwdin's projections of the states", "program": "our DFT code", "known_error": "In our tests on 61 crystals, our DFT code and VASP agreed within 0.05 eV on a centre and 1 point on a share nine times in ten, but another choice of orbitals often changes a share by 10 to 60% of itself, and typically moves a centre by 0.1 eV, or by 0.3 for an early metal's d and 0.7 for a metal's p."}, "notes": ["Our DFT code projects the states on free atoms' orbitals, made orthogonal by Löwdin's method, and our own script averages over energy, so counts and shares are approximate.", "A shell's centre is the mean energy of the middle 80% of its filled states, over all its element's atoms, and its marks are the means around their 10% and 90% points. Its count includes its share of the bonds, so a formally empty shell has one too.", "In our tests against measurement (in arXiv:1505.05245 and arXiv:2007.11150), r²SCAN put the d states of Zn and Cd 1.6 to 3.2 eV too high.", "Energies are from the Fermi level, and states are counted down to −17 eV. A shell may have gaps between its marks, so its centre is a mean and needn't be a level. Weight in a distant band can pull a mark far out, and the centre too.", "Densities of states are of both spins, and are converged to about 5%, except beside narrow peaks and in dips. Those at the Fermi level are averaged over about 0.1 eV, so beside a steep edge they take in its tail.", "The rest of the states lies in shells that aren't named, such as most elements' outer s, or in no orbital, as between the atoms. Most metals' empty p shells aren't projected on, so their neighbours' counts and shares take in part of that weight."], "values": {"filled_shells": {"Zr 4d": {"electrons_per_atom": 3.6, "centre_eV": -1.7, "lower_mark_eV": -4.9, "upper_mark_eV": -0.3}, "Zn 3d": {"electrons_per_atom": 9.9, "centre_eV": -7.31, "lower_mark_eV": -7.5, "upper_mark_eV": -7.1}}, "states_at_the_fermi_level_per_eV_per_atom": 0.52, "mean_states_per_eV_per_atom_in_ranges_from_the_fermi_level": {"−1.5 to 0 eV": 0.71, "−0.3 to 0 eV": 0.65, "0 to 0.3 eV": 0.43, "0 to 1.5 eV": 0.58}, "shares_at_the_fermi_level_percent": {"Zr 4d": 79, "Zn 3d": 1, "the rest": 20}, "states_at_the_fermi_level_per_eV_per_atom_of_its_element": {"Zr 4d": 0.98, "Zn 3d": 0.012}}, "structure": {"cell": {"a": 4.63, "b": 6.687, "c": 14.059}, "sites": [["Mg", "2a", 0, 0, 0], ["Zr", "2d", 0.5, 0, 0.5], ["Zr", "4i", 0, 0, 0.333], ["Zr", "4j", 0.5, 0, 0.1639], ["Zn", "4h", 0, 0.2577, 0.5], ["Zn", "8l", 0, 0.2455, 0.1651]], "relaxed_in": "r²SCAN", "starting_structure": "a calculated one from the Alexandria database"}, "ground_state": {"method": "r²SCAN", "program": "our DFT code", "energy_above_hull_meV_per_atom": 29, "magnetic_order": "none"}, "notes_on_the_results": {"notes": ["Within 1.5 eV of the Fermi level the density of states, per eV and atom and averaged over about 0.1 eV, is highest (1.12) at −0.65 eV. It stays above half of that from −2.18 to −0.03 eV, which reaches beyond those 1.5 eV. Within 1.5 eV of the Fermi level it is lowest (0.34) at +0.35 eV."]}, "run_times": {"this_property": ["Our DFT code, r²SCAN single point with density of states (12 atoms, 8×8×8 k-mesh, 15×15×15 k-mesh for the density of states): 61 s on 16 vCPUs (AMD EPYC)."]}}